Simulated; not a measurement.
{"formula": "Mg5Au6Ge", "space_group": "Cmmm", "property": "orbital make-up of the electronic states", "method": {"name": "r²SCAN, with Löwdin's projections of the states", "program": "our DFT code", "known_error": "In our tests on 61 crystals, our DFT code and VASP agreed within 0.05 eV on a centre and 1 point on a share nine times in ten, but another choice of orbitals often changes a share by 10 to 60% of itself, and typically moves a centre by 0.1 eV, or by 0.3 for an early metal's d and 0.7 for a metal's p."}, "notes": ["Our DFT code projects the states on free atoms' orbitals, made orthogonal by Löwdin's method, and our own script averages over energy, so counts and shares are approximate.", "A shell's centre is the mean energy of the middle 80% of its filled states, over all its element's atoms, and its marks are the means around their 10% and 90% points. Its count includes its share of the bonds, so a formally empty shell has one too.", "Energies are from the Fermi level, and states are counted down to −12 eV, or −17 for Ge 4s and Ge 4p. A shell may have gaps between its marks, so its centre is a mean and needn't be a level. Weight in a distant band can pull a mark far out, and the centre too.", "Densities of states are of both spins, and are converged to about 5%, except beside narrow peaks and in dips. Those at the Fermi level are averaged over about 0.1 eV, so beside a steep edge they take in its tail.", "These states are calculated without spin–orbit coupling, which would split Au 5d."], "caution": "Some of these results are doubtful; see the notes after them.", "values": {"filled_shells": {"Au 5d": {"electrons_per_atom": 9.8, "centre_eV": -5.11, "lower_mark_eV": -6.2, "upper_mark_eV": -3.8}, "Ge 4s": {"electrons_per_atom": 1.8, "centre_eV": -8.34, "lower_mark_eV": -10.6, "upper_mark_eV": -2.0}, "Ge 4p": {"electrons_per_atom": 3.3, "centre_eV": -3.84, "lower_mark_eV": -7.2, "upper_mark_eV": -0.6}}, "states_at_the_fermi_level_per_eV_per_atom": 0.29, "mean_states_per_eV_per_atom_in_ranges_from_the_fermi_level": {"−1.5 to 0 eV": 0.26, "−0.3 to 0 eV": 0.27, "0 to 0.3 eV": 0.27, "0 to 1.5 eV": 0.28}, "shares_at_the_fermi_level_percent": {"Ge 4p": 15, "Au 5d": 10, "Ge 4s": 2, "the rest": 73}, "states_at_the_fermi_level_per_eV_per_atom_of_its_element": {"Au 5d": 0.058, "Ge 4s": 0.083, "Ge 4p": 0.5}}, "structure": {"cell": {"a": 4.592, "b": 13.802, "c": 6.647}, "sites": [["Mg", "2a", 0, 0, 0], ["Mg", "4i", 0, 0.3317, 0], ["Mg", "4j", 0, 0.3352, 0.5], ["Au", "4l", 0, 0.5, 0.2427], ["Au", "8n", 0, 0.169, 0.2508], ["Ge", "2d", 0, 0, 0.5]], "relaxed_in": "r²SCAN", "starting_structure": "a calculated one from the Alexandria database"}, "ground_state": {"method": "r²SCAN", "program": "our DFT code", "energy_above_hull_meV_per_atom": 58, "magnetic_order": "none"}, "notes_on_the_results": {"notes": ["Within 1.5 eV of the Fermi level the density of states, per eV and atom and averaged over about 0.1 eV, is highest (0.31) at +0.35 eV. Within 1.5 eV of the Fermi level it is lowest (0.24) at −1.00 eV.", "The rest of the states lies in shells that aren't named, such as most elements' outer s, or in no orbital, as between the atoms. At the Fermi level it is so large that the named shells are a poor description. Most metals' empty p shells aren't projected on, so their neighbours' counts and shares take in part of that weight."]}, "run_times": {"this_property": ["Our DFT code, r²SCAN single point with density of states (12 atoms, 384 k-points, 2,250-point k-mesh for the density of states): 27 s on 16 vCPUs (AMD EPYC)."]}}